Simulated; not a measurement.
{"step": "CH3C(C)NH2* → CH3C(C)NH* + H*", "face": "Rh(111)", "about": "Part of a network of reactions for the thermal atomic layer deposition of Rh on itself. The slab was cut from the crystal at rev-vdW-DF2's lattice (a = 3.811 Å), and is 6.6 Å thick, with its lowest 50% of atoms held. In rev-vdW-DF2's tests of this slab with Cl, CO and an adatom, a finer k-mesh than the energies' moved an energy of adsorption by up to 0.01 eV (0.6%), a wider cell (where the site was the same) by 0.04 eV (2.1%), and more held layers by 0.06 eV (3.0%), where the percentages are of those energies' mean size. The clean slab has no moment in rev-vdW-DF2, but r²SCAN+rVV10 has a magnetic state that is 3 meV an atom lower, which isn't used.", "method": "Plane-wave PAW DFT in our DFT code. rev-vdW-DF2 made the structures and vibrations, from starts that learned potentials proposed, and r²SCAN+rVV10, optB88-vdW and RPBE are single points on those structures. optB88-vdW is close kin to rev-vdW-DF2, so their agreement shows little, and RPBE has no dispersion, so it binds large fragments too weakly. A star marks what is adsorbed. Each fragment is alone in its cell on a clean face, where a film that grows is crowded and rough. Energies are electronic, with no zero-point energy unless they say so. The slab is Rh64, with its lowest 32 atoms held, in a cell of 1.01 nm² by 25 Å, with a dipole correction. Its k-mesh is 2×2 shifted for structures and 3×3 shifted for energies, which are extrapolated from a Gaussian smearing of 0.2 eV. Each energy had a search for lower electronic states. rev-vdW-DF2's also tested for a magnet, and the other methods have spin only where it found one. Wavenumbers are with the slab held still, so by the reduced mass the stretch of a bond to one of its atoms is too low, by up to about half where that atom is much the lighter. Reactants and products are each at their lowest found, and apart, from runs that aren't among those timed here. Atoms count as bonded within 1.22 times the sum of their covalent radii plus 0.1 Å, and hollows of different stacking aren't told apart.", "search": "The learned potential PET-MAD began 18 scans and 40 guesses with the bonds half made, and refined the lowest, which it also tried at 24 other places. Another learned potential climbed from 32 copies of the lowest tops. DFT tried 3 of the lowest paths, and a lower one may exist. Moves between sites and conformers are taken to be faster than the step. One calculator jumped between all these structures, which is the likely cause of any warning on its trajectory's energy.", "known_errors": ["Against 15 barriers of small molecules on Ru, Rh, Ir and NiAl, derived from measurements (three are those of functionals that match molecular beams, one of them RPBE), the mean absolute error was 0.41 eV (46% of the mean size) in rev-vdW-DF2, 0.50 (55%) in r²SCAN+rVV10, 0.35 (39%) in optB88-vdW and 0.16 (18%) in RPBE. On average rev-vdW-DF2 put the 7 from the gas 0.56 eV (77%) too low, the 5 splittings on the surface 0.29 eV (31%) too low and the 3 recombinations 0.28 eV (22%) too high. In rev-vdW-DF2, 29 differences between them of over 0.2 eV (0.87 on average) were 58% off, and 86% had the right sign. So rev-vdW-DF2 missed our pass mark (0.2 eV and 25%, with differences under 50% off and 85% right in sign). RPBE met it. Trends between faces are barely tested. No measured case had a halogen, a precursor or a large ligand, or was on Mo or a silicide.", "A random 162 steps were searched again on PET-MAD alone, about three times as hard and from another seed. In rev-vdW-DF2 its top was over 0.1 eV lower (about 14% of a typical barrier) in 24, and that much higher in 11. Only 10 of the lower ones were converged saddles that lead to the products, and those were at most 0.5 eV lower.", "As a test of the program alone, VASP made r²SCAN+rVV10 single points on the same structures for 1099 steps of smaller fragments without spin. Its barriers differed from our DFT code's by a mean 0.004 eV (0.6% of their mean size), and by at most 0.03."], "outcome": "The top is a saddle that was converged on DFT's forces, with a negative curvature along its mode. DFT relaxations from its two sides gave the structures before and after it. Those could stop at 0.05 eV/Å, so either may be a shelf and no true minimum.", "top_above_the_reactants_eV": {"rev-vdW-DF2": 1.05, "r²SCAN+rVV10": 1.11, "optB88-vdW": 1.1, "RPBE": 1.07, "range": "0.06 eV, 6% of their mean size (0.06 eV without RPBE)"}, "reaction_energy_eV": {"rev-vdW-DF2": 0.2, "r²SCAN+rVV10": 0.2, "optB88-vdW": 0.18, "RPBE": 0.09, "range": "0.11 eV, 66% of their mean size (0.02 eV without RPBE)", "signs": "agree"}, "rates": {"about": "By transition-state theory, at kT/h over the highest in free energy of the top and the two sides, with no tunnelling, diffusion or count of equivalent paths. Where two fragments meet, a constant is per site, and is to be multiplied by both coverages. The adsorbate's atoms vibrate harmonically on a rigid slab, with imaginary modes and those under 50 cm⁻¹ raised to that, which understates the entropy of what is loosely bound.", "°C": [200, 300, 400], "forward": {"rev-vdW-DF2_zero_point_change_to_the_top_eV": -0.26, "rev-vdW-DF2_prefactor_over_the_top_at_300_°C_per_s": "2.3e+13", "log10_rate_constant_per_s": {"rev-vdW-DF2": [4.9, 6.4, 7.6], "r²SCAN+rVV10": [4.2, 5.9, 7.1], "optB88-vdW": [4.3, 6.0, 7.2], "RPBE": [4.6, 6.3, 7.4], "range": [0.7, 0.5, 0.5], "range_without_RPBE": [0.7, 0.5, 0.5]}}, "backward": {"rev-vdW-DF2_zero_point_change_to_the_top_eV": -0.09, "rev-vdW-DF2_prefactor_over_the_top_at_300_°C_per_s": "5.9e+12", "log10_rate_constant_per_s": {"rev-vdW-DF2": [4.6, 6.1, 7.1], "r²SCAN+rVV10": [3.9, 5.5, 6.7], "optB88-vdW": [3.9, 5.5, 6.7], "RPBE": [3.3, 5.0, 6.2], "range": [1.3, 1.1, 0.9], "range_without_RPBE": [0.7, 0.6, 0.4]}}}, "in_rev-vdW-DF2": {"apart": {"CH3C(C)NH2*": "C to 3 Rh; C to 1 Rh; N to 1 Rh", "CH3C(C)NH*": "C to 3 Rh; N to 1 Rh", "H*": "H to 3 Rh"}, "along_the_path": {"before": {"eV_against_the_top_on_the_structures_mesh": -1.03, "parting_N7–H9_Å": 1.03, "bonded": "C to 3 Rh; C to 1 Rh; N to 1 Rh"}, "top": {"eV_against_the_top_on_the_structures_mesh": 0.0, "parting_N7–H9_Å": 1.5, "bonded": "C to 3 Rh; C to 1 Rh; N to 1 Rh; H to 1 Rh"}, "after": {"eV_against_the_top_on_the_structures_mesh": -0.84, "parting_N7–H9_Å": 3.38, "bonded": "C to 3 Rh; C to 1 Rh; N to 1 Rh; H to 3 Rh"}}, "at_the_top": {"bonds_to_the_slab_Å": {"C1–Rh(s)": [1.97, 1.98, 2.03], "C2–Rh(s)": [2.27], "N7–Rh(s)": [2.13], "H9–Rh(s)": [1.88]}, "own_bonds_Å": {"C1–C2": 1.45, "C2–C3": 1.5, "C3–H4": 1.1, "C3–H5": 1.1, "C3–H6": 1.1, "C2–N7": 1.39, "N7–H8": 1.02}, "bader_charge_e": -0.32, "bader_charges_e": {"C1": -0.34, "C2": 0.37, "C3": 0.04, "H4": 0.03, "H5": 0.04, "H6": 0.02, "N7": -0.99, "H8": 0.38, "H9": 0.14}, "work_function_eV": {"clean": 5.43, "with_it": 4.61}, "d_band_centre_of_the_bonded_atoms_when_clean_eV": -1.77, "largest_move_of_a_slab_atom_Å": 0.16, "wavenumbers_cm-1": "1260i 106 120 182 212 273 286 378 465 516 568 611 649 848 917 970 998 1112 1224 1320 1350 1419 1425 2923 2991 3035 3384", "structure_Å": "C1 0.00 0.00 1.24; C2 -0.51 1.02 2.13; C3 0.27 1.61 3.26; H4 0.10 2.70 3.34; H5 1.35 1.44 3.12; H6 -0.04 1.14 4.21; N7 -1.89 1.17 2.09; H8 -2.31 1.72 2.85; H9 -2.37 -0.03 1.34; Rh(s) 1.46 -0.78 0.16; Rh(s) 0.11 1.63 0.03; Rh(s) -1.30 -0.85 0.03; Rh(s) -2.59 1.60 0.13"}}, "run_times": ["a search for a fragment's poses with the learned potential PET-MAD (73 atoms): 691 s on 16 vCPUs (AMD EPYC).", "a search for a step's saddles with the learned potential PET-MAD (73 atoms): 604 s on 16 vCPUs (AMD EPYC).", "rev-vdW-DF2 search for a saddle and its ends in our DFT code, with the learned potential PET-MAD choosing the steps (73 atoms): 891 s on 16 vCPUs (AMD EPYC).", "rev-vdW-DF2 relaxation of a slab in our DFT code (64 atoms): 27 s on 16 vCPUs (AMD EPYC).", "rev-vdW-DF2 single point on a slab in our DFT code, with a search for lower electronic states, 3 runs (64 to 73 atoms): 18 to 343 s each on 16 vCPUs (AMD EPYC).", "r²SCAN+rVV10 single point on a slab in our DFT code, with a search for lower electronic states, 2 runs (64 to 73 atoms): 101 to 244 s each on 16 vCPUs (AMD EPYC).", "optB88-vdW single point on a slab in our DFT code, with a search for lower electronic states, 2 runs (64 to 73 atoms): 40 to 85 s each on 16 vCPUs (AMD EPYC).", "RPBE single point on a slab in our DFT code, with a search for lower electronic states, 2 runs (64 to 73 atoms): 29 to 46 s each on 16 vCPUs (AMD EPYC).", "searches for saddles and their ends with a learned potential, and not DFT (73 atoms): 37 s on one shared H100.", "rev-vdW-DF2 force constants of an adsorbate by finite differences in our DFT code, 2 runs (73 atoms): 406 to 569 s each on 16 vCPUs (AMD EPYC)."]}